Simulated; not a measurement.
{"formula": "Mg2V2O7", "space_group": "P-1", "property": "point defect", "of": {"defect": "Mg on V's site", "site": ["V", "2i", 0.3575, 0.2905, 0.8634]}, "method": {"name": "r²SCAN supercell at one k-point, searched from several starting structures in PBEsol, relaxed in VASP, given its energies by single points in our DFT code, corrected for its size, and set against HSE06's band edges, with VASP's changes of energy in a larger supercell of 176 atoms", "program": "VASP 6.6.1 for the supercells' structures, with our DFT code for their energies, our DFT code for the band edges and the permittivity, and pydefect 0.10.1 for the correction", "known_error": "This sort of defect wasn't checked systematically, but donors' levels deeper than 0.1 eV were 0.4 eV from measured ones on average, and anion vacancies' 0.6 eV; formation energies were 0.5 eV off for Schottky and Frenkel pairs, nearly all in halides, and a like calculation of neutral oxygen vacancies was 0.8 eV off; those tests had no larger supercell. All those tests but the oxygen vacancies' had VASP's energies for the supercells, and not our DFT code's. The cells weren't relaxed again in our DFT code, which would usually change the energies only slightly. A capture's relaxation and emission peak are more sensitive to that."}, "notes": ["O₂ is taken as no richer than at 1000 K and 1 bar, and all else is at 0 K.", "The remaining notes are on the crystal's structure and ground state.", "A real form can lie above another if it is made at high pressure or temperature. DFT can also misrank two forms, as r²SCAN puts rutile above anatase, and hcp Co above bcc.", "In our tests on thirteen oxides of pentavalent V, the gap in r²SCAN was from 13% narrower than the measured one to 30% wider, and more often wider."], "structure": {"cell": {"a": 4.93, "b": 5.407, "c": 10.593, "alpha": 101.01, "beta": 102.38, "gamma": 98.56}, "sites": [["Mg", "2i", 0.012, 0.2896, 0.084], ["Mg", "2i", 0.0738, 0.2869, 0.5832], ["V", "2i", 0.3575, 0.2905, 0.8634], ["V", "2i", 0.4621, 0.1524, 0.3598], ["O", "2i", 0.1325, 0.4599, 0.7863], ["O", "2i", 0.1925, 0.0784, 0.933], ["O", "2i", 0.2095, 0.0543, 0.4379], ["O", "2i", 0.2642, 0.6147, 0.5402], ["O", "2i", 0.2929, 0.5813, 0.0449], ["O", "2i", 0.317, 0.2636, 0.2345], ["O", "2i", 0.3981, 0.1193, 0.7096]], "relaxed_in": "r²SCAN", "starting_structure": "a measured one from the Crystallography Open Database"}, "values": {"host_band_gap_eV": 4.32, "stable_charges": [1, 0, -1, -2, -3], "transition_levels": [{"charges": "+1/0", "above_valence_band_eV": 1.55, "below_conduction_band_eV": 2.76}, {"charges": "0/-1", "above_valence_band_eV": 2.27, "below_conduction_band_eV": 2.04}, {"charges": "-1/-2", "above_valence_band_eV": 2.45, "below_conduction_band_eV": 1.86}, {"charges": "-2/-3", "above_valence_band_eV": 3.3, "below_conduction_band_eV": 1.02}], "formation_energy_with_fermi_level_at_valence_band_top_eV": {"+1": 3.69, "0": 5.25, "-1": 7.52, "-2": 9.97, "-3": 13.27}, "formation_energy_with_fermi_level_in_mid_gap_eV": 5.25, "growth_for_these_energies": {"favours_the_defect": "most", "chemical_potentials_from_elements_at_0_K_eV": {"Mg": -5.3, "V": -6.11}, "in_equilibrium_with": ["O₂ gas at 1000 K and 1 bar", "solid Mg₃V₂O₈ from the Materials Project"]}, "opposite_growth": {"chemical_potentials_from_elements_at_0_K_eV": {"Mg": -4.45, "V": -3.98}, "in_equilibrium_with": ["solid Mg₃V₂O₈ from the Materials Project", "solid V₉O₁₇"], "adds_to_formation_energy_eV": 1.28}, "unpaired_electrons": {"+1": 0, "0": 1, "-1": 0, "-2": 1, "-3": 0}, "capture_of_a_carrier": {"charge_before": -1, "captures": "hole", "zero_phonon_line_eV": 2.27, "relaxation_energy_eV": null, "mean_phonon_energy_meV": null, "huang_rhys_factor": null, "classical_barrier_to_nonradiative_capture_eV": null, "emission_peak_if_radiative_eV": null, "emission_width_at_300_K_eV": null}}, "ground_state": {"method": "r²SCAN", "program": "our DFT code", "energy_above_hull_meV_per_atom": 9, "magnetic_order": "none"}, "notes_on_the_results": {"notes": ["Charges from +1 to −3 were calculated, in a supercell of 88 atoms whose images lie 10.5 Å apart. There, at one mean-value k-point, away from Γ, VASP relaxed 94 defect structures with PBEsol, and then, with r²SCAN, the best at each charge that the defect held. A relaxation stops, often at its first step in the second functional, once it is predicted to gain under 4 meV more in the first or 8 meV in the second, and that gain is counted. One that runs out of steps may have up to 50 meV left. The size correction (after Kumagai and Oba) uses a static permittivity of 7.6 to 18.7 by axis. Each of two sites of V had its own search through the charges. The numbers here are for the site V1, on which the defect costs least in r²SCAN, to within 0.05 eV, at a charge of 0.", "Aligned by the mean electrostatic potential, HSE06's valence-band top lies 0.70 eV below r²SCAN's, and its conduction-band bottom 0.55 eV above r²SCAN's, whose gap is 3.07 eV with the supercell's settings. Unless it is said below, a deep level stays put while those edges move, so its depth changes by that edge's shift.", "The formation energies and levels are from single points in our DFT code with r²SCAN, at the same k-point, on the structures that VASP relaxed: the perfect cell's and the defect's at charges of +1, 0, −1, −2 and −3. The elements' energies are our DFT code's too, as the chemical potentials are. The structures, the spins, the orbitals that decide which states count, the changes in the larger supercell and the relaxation that follows a capture are VASP's. So are r²SCAN's own gap and band edges above, and the energy by which the perfect crystal traps a carrier, which therefore compares only roughly with the energies here. Any other structure's energy is VASP's, plus the two codes' difference at the nearest of those charges.", "With r²SCAN, VASP also relaxed the states that are stable or nearly so in a larger supercell, of 176 atoms whose images lie 13.2 Å apart, and corrected them likewise. That changed their energies by +0.02 eV at +1, +0.11 eV at 0, +0.15 eV at −1, +0.13 eV at −2 and +0.17 eV at −3. The results include those changes, while the structures, the relaxation that follows a capture and any other state's energy are the first cell's. Counting from the valence-band top, the first cell alone gave (+1/0) at 1.46 eV; (0/−1) at 2.23 eV; (−1/−2) at 2.48 eV; (−2/−3) at 3.25 eV. A still larger cell might move the formation energy by up to as much again, either way.", "At a charge of −3, it has 4 O at 1.88 to 1.99 Å, where V had 4 O at 1.68 to 1.78 Å. At a charge of −2, with one unpaired electron and 91% of the atoms' spin on two O, it has 4 O at 1.91 to 1.95 Å, where V had 4 O at 1.68 to 1.78 Å. At a charge of −1, it has 5 O at 1.87 to 2.21 Å, where V had 4 O at 1.68 to 1.78 Å, and lies 0.6 Å off the site, and 2 O atoms have moved 0.8 Å off their sites, and two O have formed a bond of 1.55 Å. At a charge of 0, with one unpaired electron and 87% of the atoms' spin on two O, it has 5 O at 1.87 to 2.07 Å, where V had 4 O at 1.68 to 1.78 Å, and lies 0.8 Å off the site, and one O atom has moved 1.1 Å off its site, and two O have formed a bond of 1.39 Å. At a charge of +1, it has 5 O at 1.87 to 2.08 Å, where V had 4 O at 1.68 to 1.78 Å, and lies 1.1 Å off the site, and one O atom has moved 1.5 Å off its site, and two O have formed a bond of 1.47 Å.", "At a charge of −1 the defect can capture a hole from the valence-band top, which frees 2.27 eV. The energy that the atoms then give to phonons is uncertain, since before they move the captured carrier may lie partly in a band, so it isn't given, and nor is what follows from it. Any error in HSE06's gap passes into these energies. The hole is taken from its band's edge, though by this method it first traps itself in this crystal, by 0.74 eV, which would lower the zero-phonon line by as much.", "The levels on the other site are only for information, and are from r²SCAN's energies in the first supercell, counted from HSE06's valence-band top. On V2 it costs 0.18 eV more in mid-gap, and has (+2/0) at 1.79 eV; (0/−1) at 2.40 eV; (−1/−3) at 2.75 eV.", "The charge −1 is stable by only 0.09 eV, which is within this method's error, so it may not be stable at all. This Mg has no valence electron left to give once the defect's charge is −3, so at −1 and +1 the further holes are on the host's atoms. Only the nearest neighbours are listed, so longer bonds may be left out. An element's sites are numbered in the order in which the structure lists them. In such a compound of V, HSE06's gap may be too wide as well as too narrow, and the levels' depths err with it. The edges' error also passes into the formation energies of charged states, and of those with a shallow or localised carrier.", "The remaining notes are on the crystal's structure and ground state.", "The crystal lies 9 meV per atom above another structure of this formula, a measured one (COD 9009746) in space group P2_1/c."]}, "run_times": {"this_property": ["Our DFT code, r²SCAN single point, 7 runs: from 23 s (22 atoms, 40 k-points) to 81 s (88 atoms, 1 k-point, charged cell) on 4 vCPUs (Intel Xeon), summing to 6.1 min.", "Our DFT code, HSE06 single point with band energies (22 atoms, 24 k-points, bands at 5 k-points): 97 s on 16 vCPUs (AMD EPYC).", "Our DFT code, r²SCAN single point with band energies (22 atoms, 84 k-points, bands at 4 k-points): 7 s on 16 vCPUs (AMD EPYC).", "Our DFT code, r²SCAN DFPT Γ-point phonons, permittivity and Born charges with their ground state (22 atoms, 40 k-points, further k-points of its own for the field's response): 5 s on one H100 GPU.", "pydefect, finite-size charge corrections, 104 runs: 2 to 4 s each on 4 vCPUs, summing to 4.5 min.", "Its runs, timed or not, include those on the perfect crystal, and any on an element, but not those behind its hull of competing phases."]}}